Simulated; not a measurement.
{"material": "amorphous SiO₂/largely crystalline HfO₂ with an oxide layer of 75% Ag and 25% C", "family": "dipole layers between amorphous silica and largely crystalline hafnia", "design": {"dopant": "C", "codopant": "Ag", "share": 75}, "added_cations_1e14_per_cm2": {"Ag": 5.44, "C": 1.81}, "method": "Learned potentials made this structure. NEP89 quenched the two films, and PET-MAD relaxed them, and then, with every mass set to 25 u, melted the middle of the stack at 5000 K, held it at 3200 K for 4.5 ps, cooled it to 1400 K in 9 ps and then to 100 K, and relaxed it. r²SCAN at 500 eV (PAW, Γ point, dipole correction) then relaxed it for up to 12 steps, towards 0.12 eV/Å. Atoms tagged 0 stayed where the potentials put them, and those tagged 2 moved as one body. The undoped stacks' and crystalline oxides' values were calculated beforehand in the DFT code, with the same PAW files. A threshold shift is the vacuum step of a blank, which is the same stack with a layer of HfO₂, less this stack's. In trials with C alone, no chain of bonds joined the silica to the hafnia in 12 of 16 cells. The shift of such a cell is that of two separate faces with the oxide between them, and not of a bonded gate stack. About half of the carbon was free CO₂.", "check_against_measurements": "This method missed its check: for six elements, differences between mean shifts were 0.32 V off, where 0.25 was allowed and predicting no change gives 0.44. That supports a large change's direction, and not its size. The other quantities are unchecked. No measured shift was compared for Ag. No measured shift was compared for C.", "limits": "There is no silicon channel, gate metal or fixed charge, and the layer was put at the interface by hand. The potentials have no explicit long-range electrostatics. PET-MAD's energies favour large dipoles more than r²SCAN's do, so it probably exaggerates differences between layers. The slab's free faces can set its gap. The melt's height is fixed by an assumed volume for each oxide, which the added thickness mostly repeats.", "note": "This is one small glass. Its step scatters from glass to glass by 0.6 to 1.2 V, depending on the layer, so only the mean of many is a prediction. A state's shares are as the DFT code divides it among the atoms, and another division would give other shares.", "zero_of_the_shifts": "The blank only adds HfO₂ to HfO₂, which should shift nothing, yet its vacuum step lies 0.26 ± 0.05 V from that of the stack with no layer, for an unknown cause. So the zero of these shifts is unsure by about that much, and those from the blank were mostly more negative than the measured ones.", "threshold_shift_of_all_cells_V": {"mean": -0.906, "standard_error": 0.093, "cells": 125, "mean_from_the_stack_with_no_layer": -0.631}, "r2SCAN": {"vacuum_step_hafnia_less_silica_eV": -1.585, "slab_gap_eV": 1.751, "highest_filled_state_shares": {"O": 0.33, "Si": 0.02, "Hf": 0.02, "Ag": 0.64, "C": 0.0}, "lowest_empty_state_shares": {"O": 0.36, "Si": 0.02, "Hf": 0.04, "Ag": 0.57, "C": 0.01}, "threshold_shift_V": 0.355, "largest_force_left_eV_per_angstrom": 0.693, "dopants": {"Ag": {"effective_coordination_number": 2.83, "oxygen_bond_angstrom": 2.262, "share_of_its_oxygens_on_Si": 0.54, "share_of_its_oxygens_on_Hf": 0.62}, "C": {"effective_coordination_number": 2.48, "oxygen_bond_angstrom": 1.223, "share_of_its_oxygens_on_Si": 0.0, "share_of_its_oxygens_on_Hf": 0.8}}, "Si_O_Si_bridges": 45, "oxygens_on_one_Si": 6, "O_O_bonds": 0}, "structure_from_the_learned_potentials": {"cell_angstrom": [10.5, 10.5, 29.0], "elements": "O Si O O Si Si O O O O O Si O Si O Si O O Si O O O O Si Si O Si O Si O Si O O O Si Si O O Si O O O Si O Si O Si Si Si O O O Si Si O O O Si O O O O O O O Si O O O O O O O O O Hf Hf O O O O O O O O Hf O O O O O O O Hf O O O O O O Hf Hf O O O O Hf O Hf Hf O O O Hf Hf O O O O Hf O O O Hf O Hf O O O Hf Hf Hf O Hf O Hf O Hf Hf Hf Hf O O Hf O O Ag Ag Ag C O Ag O C Ag O O O Ag", "tags": "100000110010011000101101101111001010101110010001001100001110001000001010212211122222122112221212211112211111122111121221112122222222221111221111111111111111111", "positions_angstrom": [[8.512, 9.302, 9.707], [5.124, 1.172, 6.313], [5.323, 3.706, 8.651], [8.865, 1.651, 6.016], [7.66, 2.62, 6.535], [10.136, 1.412, 6.986], [8.189, 1.151, 12.319], [3.951, 0.424, 10.47], [8.237, 4.099, 6.282], [4.528, 6.225, 8.657], [9.924, 8.96, 11.853], [8.641, 9.618, 8.143], [7.549, 8.554, 5.291], [4.564, 0.052, 11.97], [1.98, 1.243, 16.342], [0.167, 6.698, 8.677], [8.772, 8.165, 7.441], [3.753, 8.69, 9.118], [2.923, 10.02, 9.572], [9.89, 0.076, 7.864], [9.67, 4.015, 10.327], [5.474, 1.25, 12.613], [0.75, 8.021, 7.881], [9.036, 8.207, 10.783], [0.969, 9.418, 12.096], [2.434, 0.303, 8.177], [6.195, 7.874, 11.442], [7.796, 7.622, 11.65], [2.325, 3.806, 11.096], [3.378, 4.503, 10.101], [5.025, 7.752, 8.702], [9.002, 6.321, 5.472], [6.418, 2.028, 10.402], [10.246, 2.674, 8.015], [9.788, 1.383, 12.032], [6.013, 2.256, 8.848], [0.501, 0.438, 12.648], [3.163, 4.462, 7.254], [10.432, 2.726, 9.636], [1.21, 4.879, 11.688], [5.662, 9.349, 11.829], [3.552, 1.296, 5.933], [1.809, 5.321, 6.951], [5.333, 2.503, 15.573], [9.44, 5.14, 6.501], [1.423, 5.681, 8.504], [2.34, 0.419, 6.567], [10.17, 4.349, 11.863], [8.935, 7.883, 5.832], [7.305, 10.165, 7.418], [1.727, 9.537, 10.622], [10.158, 2.877, 12.613], [4.047, 4.688, 8.646], [1.264, 8.144, 6.332], [5.156, 1.198, 7.951], [0.493, 4.634, 6.231], [6.15, 7.809, 9.816], [6.794, 1.987, 12.01], [9.879, 1.402, 10.395], [9.471, 5.82, 7.978], [0.996, 1.225, 6.161], [10.416, 8.448, 5.428], [9.424, 5.37, 12.847], [2.024, 6.709, 6.085], [6.22, 2.295, 5.823], [6.49, 9.203, 6.37], [7.465, 2.416, 8.139], [5.609, 8.139, 7.226], [10.043, 7.111, 10.097], [2.268, 9.375, 6.044], [1.497, 2.798, 10.106], [5.518, 10.246, 5.636], [4.456, 5.118, 23.659], [2.868, 5.154, 19.769], [6.941, 10.367, 21.891], [8.416, 3.368, 23.278], [6.831, 8.532, 18.348], [3.084, 8.632, 19.856], [8.035, 3.932, 15.816], [1.691, 3.364, 21.892], [4.458, 8.616, 23.655], [6.938, 3.368, 21.896], [9.663, 3.376, 21.691], [4.459, 1.617, 23.656], [8.257, 4.852, 18.589], [5.826, 5.118, 22.186], [4.416, 10.369, 21.698], [10.418, 0.101, 18.016], [8.226, 1.873, 19.239], [1.691, 6.864, 21.894], [2.016, 1.612, 23.706], [9.711, 1.619, 23.644], [5.534, 10.004, 17.883], [0.577, 5.115, 22.177], [8.536, 9.05, 19.262], [7.27, 8.618, 23.707], [2.015, 5.112, 23.707], [0.318, 1.71, 20.084], [3.316, 10.108, 12.875], [5.406, 1.684, 20.06], [10.219, 8.356, 17.783], [0.58, 8.613, 22.175], [4.412, 6.87, 21.7], [1.544, 5.605, 15.662], [5.628, 8.538, 20.04], [2.953, 1.156, 19.308], [4.138, 3.418, 19.596], [3.087, 3.258, 12.408], [7.806, 4.776, 14.118], [0.581, 1.614, 22.174], [7.271, 1.616, 23.706], [6.976, 3.446, 12.742], [5.681, 3.3, 17.722], [9.351, 0.335, 19.646], [1.442, 1.765, 18.095], [2.016, 8.615, 23.706], [1.889, 8.867, 18.012], [6.94, 6.867, 21.896], [1.693, 10.365, 21.889], [7.737, 5.752, 16.858], [9.088, 6.153, 15.234], [6.055, 6.733, 18.062], [9.709, 5.12, 23.652], [9.274, 3.483, 19.466], [9.711, 8.616, 23.647], [8.417, 6.866, 23.279], [4.411, 3.373, 21.701], [9.664, 6.868, 21.69], [7.269, 5.117, 23.709], [3.161, 3.363, 23.285], [8.417, 10.366, 23.276], [5.828, 1.617, 22.184], [9.667, 10.368, 21.69], [3.163, 10.363, 23.282], [0.369, 6.524, 18.235], [1.819, 5.242, 17.805], [2.901, 3.378, 17.969], [4.39, 6.619, 19.453], [3.163, 6.863, 23.285], [5.829, 8.618, 22.184], [4.494, 10.459, 19.609], [0.248, 8.287, 15.886], [5.423, 4.954, 19.992], [0.328, 6.864, 14.636], [3.417, 6.472, 17.685], [1.361, 8.185, 13.166], [2.436, 4.343, 14.16], [4.851, 4.683, 12.535], [4.378, 6.266, 15.671], [5.524, 2.903, 16.631], [0.339, 3.57, 18.218], [3.42, 7.502, 12.911], [0.818, 8.718, 19.916], [1.941, 8.748, 19.26], [2.479, 0.711, 14.426], [5.34, 6.806, 12.279], [6.447, 5.832, 15.163], [8.308, 7.728, 17.155], [3.718, 10.379, 16.678]]}, "structure_after_r2SCAN": {"cell_angstrom": [10.5, 10.5, 29.0], "elements": "O Si O O Si Si O O O O O Si O Si O Si O O Si O O O O Si Si O Si O Si O Si O O O Si Si O O Si O O O Si O Si O Si Si Si O O O Si Si O O O Si O O O O O O O Si O O O O O O O O O Hf Hf O O O O O O O O Hf O O O O O O O Hf O O O O O O Hf Hf O O O O Hf O Hf Hf O O O Hf Hf O O O O Hf O O O Hf O Hf O O O Hf Hf Hf O Hf O Hf O Hf Hf Hf Hf O O Hf O O Ag Ag Ag C O Ag O C Ag O O O Ag", "tags": "100000110010011000101101101111001010101110010001001100001110001000001010212211122222122112221212211112211111122111121221112122222222221111221111111111111111111", "positions_angstrom": [[8.589, 9.304, 9.736], [5.124, 1.172, 6.313], [5.323, 3.706, 8.651], [8.865, 1.651, 6.016], [7.66, 2.62, 6.535], [10.136, 1.412, 6.986], [8.125, 1.21, 12.339], [3.893, 0.316, 10.617], [8.237, 4.099, 6.282], [4.528, 6.225, 8.657], [9.85, 8.745, 11.998], [8.641, 9.618, 8.143], [7.549, 8.554, 5.291], [4.633, 0.006, 12.089], [1.455, 2.693, 15.103], [0.167, 6.698, 8.677], [8.772, 8.165, 7.441], [3.753, 8.69, 9.118], [2.923, 10.021, 9.562], [9.89, 0.076, 7.864], [9.741, 4.112, 10.257], [5.5, 1.271, 12.633], [0.75, 8.021, 7.881], [8.994, 8.133, 10.768], [0.858, 9.484, 11.932], [2.434, 0.303, 8.177], [6.168, 7.858, 11.345], [7.75, 7.495, 11.58], [2.347, 3.733, 11.047], [3.334, 4.504, 10.057], [5.025, 7.752, 8.702], [9.002, 6.321, 5.472], [6.379, 1.949, 10.374], [10.246, 2.674, 8.015], [9.678, 1.482, 11.976], [6.013, 2.256, 8.848], [0.358, 0.453, 12.461], [3.163, 4.462, 7.254], [10.414, 2.763, 9.613], [1.286, 4.835, 11.688], [5.745, 9.314, 11.884], [3.552, 1.296, 5.933], [1.809, 5.321, 6.951], [5.212, 2.992, 15.035], [9.44, 5.14, 6.501], [1.423, 5.681, 8.504], [2.34, 0.419, 6.567], [10.218, 4.406, 11.8], [8.935, 7.883, 5.832], [7.305, 10.165, 7.418], [1.596, 9.606, 10.483], [10.092, 2.953, 12.551], [4.047, 4.688, 8.646], [1.264, 8.144, 6.332], [5.156, 1.198, 7.951], [0.493, 4.634, 6.231], [6.207, 7.947, 9.729], [6.749, 2.047, 11.969], [9.718, 1.501, 10.346], [9.471, 5.82, 7.978], [0.996, 1.225, 6.161], [10.416, 8.448, 5.428], [9.469, 5.524, 12.665], [2.024, 6.709, 6.085], [6.22, 2.295, 5.823], [6.49, 9.203, 6.37], [7.465, 2.416, 8.139], [5.609, 8.139, 7.226], [10.068, 7.103, 10.106], [2.268, 9.375, 6.044], [1.474, 2.726, 10.098], [5.518, 10.246, 5.636], [4.028, 6.206, 22.685], [2.462, 6.233, 18.899], [6.513, 11.455, 20.917], [7.988, 4.456, 22.304], [6.381, 9.56, 17.391], [2.614, 9.611, 18.867], [7.858, 4.526, 15.482], [1.263, 4.452, 20.918], [4.03, 9.704, 22.681], [6.51, 4.457, 20.921], [9.235, 4.464, 20.717], [4.031, 2.705, 22.682], [7.792, 5.905, 17.961], [5.398, 6.206, 21.212], [3.988, 11.458, 20.724], [10.026, 1.098, 16.95], [7.814, 2.805, 18.353], [1.263, 7.952, 20.92], [1.588, 2.7, 22.732], [9.283, 2.708, 22.67], [5.09, 10.974, 16.878], [0.149, 6.203, 21.203], [8.11, 10.076, 18.268], [6.842, 9.707, 22.732], [1.587, 6.2, 22.733], [-0.062, 2.731, 19.115], [3.559, 10.093, 13.204], [4.775, 2.755, 19.044], [9.706, 9.23, 16.857], [0.152, 9.702, 21.201], [3.984, 7.958, 20.726], [1.014, 6.313, 15.013], [5.187, 9.582, 19.07], [2.421, 1.585, 17.779], [3.816, 4.58, 18.673], [3.166, 3.119, 12.267], [7.606, 5.118, 13.73], [0.153, 2.702, 21.2], [6.843, 2.705, 22.731], [6.913, 3.569, 12.512], [5.361, 4.386, 16.899], [9.031, 1.315, 18.634], [1.016, 2.7, 16.922], [1.588, 9.704, 22.732], [1.371, 9.692, 17.032], [6.512, 7.955, 20.922], [1.265, 11.453, 20.915], [7.208, 6.624, 16.196], [8.478, 6.866, 14.561], [5.545, 7.762, 17.11], [9.281, 6.208, 22.677], [8.871, 4.423, 18.534], [9.283, 9.704, 22.672], [7.989, 7.954, 22.305], [3.983, 4.461, 20.726], [9.236, 7.957, 20.716], [6.841, 6.205, 22.735], [2.733, 4.452, 22.31], [7.989, 11.454, 22.302], [5.4, 2.705, 21.21], [9.239, 11.456, 20.716], [2.735, 11.452, 22.308], [-0.131, 7.473, 17.505], [1.313, 6.188, 17.038], [2.488, 4.308, 17.206], [3.912, 7.73, 18.511], [2.735, 7.952, 22.31], [5.401, 9.706, 21.21], [4.041, 11.45, 18.544], [-0.301, 9.005, 14.988], [5.04, 6.107, 19.06], [-0.204, 7.404, 13.912], [2.911, 7.495, 16.767], [1.513, 8.344, 12.891], [2.216, 4.57, 14.182], [4.619, 4.719, 12.703], [3.984, 6.754, 15.01], [5.322, 3.688, 15.949], [-0.083, 4.57, 17.291], [3.352, 7.468, 12.441], [0.366, 9.853, 18.956], [1.469, 9.737, 18.281], [2.422, 1.407, 13.735], [5.237, 6.705, 11.907], [5.984, 6.052, 14.585], [7.811, 8.592, 16.293], [3.068, 9.818, 15.463]]}, "run_times": ["melt and quench of 2 cells with the learned potential PET-MAD, 64 runs (159 atoms): 2,135 to 7,452 s each on 4 vCPUs (AMD EPYC, Intel Xeon).", "r²SCAN relaxation, 126 runs (159 atoms): 114 to 886 s each on 16 vCPUs (AMD EPYC, Intel Xeon).", "HSE06 single point, 4 runs (159 atoms): 567 to 666 s each on 16 vCPUs (AMD EPYC, Intel Xeon)."]}